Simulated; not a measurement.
{"formula": "MnF2", "space_group": "P4_2/mnm", "property": "the elastic constants, and the bulk, shear and Young's moduli", "method": {"name": "small strains, starting from the crystal as relaxed in vdW-DF3-opt2", "program": "VASP 6.6.1", "run_in": "vdW-DF3-opt2", "as_run": ["VASP strained the relaxed crystal, in vdW-DF3-opt2."], "in_general": "The cell is strained slightly along each independent direction, its atoms are relaxed, and the elastic constants are read from the stresses, in the ground state's own method and magnetic order. The moduli are Hill's means for a dense polycrystal at 0 K. They say how a perfect crystal gives at first, and nothing of when it yields or breaks. Our DFT code, VASP or ABINIT gives the forces and stresses, and our own scripts fit the constants to them. Outside our DFT code they also relax the atoms, and they correct VASP's stress for its cutoff."}, "notes": ["VASP strained the relaxed crystal, in vdW-DF3-opt2."], "caution": "Some of these results are doubtful; see the notes after them.", "values": {"bulk_modulus_in_GPa": 92, "shear_modulus_in_GPa": 27, "Young's_modulus_in_GPa": 74}, "structure": {"cell": {"a": 4.874, "c": 3.3}, "sites": [["Mn", "2a", 0, 0, 0], ["F", "4f", 0.3033, 0.3033, 0]], "relaxed_in": "vdW-DF3-opt2", "starting_structure": "a measured one from the Crystallography Open Database"}, "notes_on_the_results": {"notes": ["Elastic constants in GPa (atoms relaxed under strains of about 1%, x along a and y in the plane of a and b): C₁₁ = 104, C₁₂ = 85.6, C₁₃ = 75.6, C₃₃ = 158, C₄₄ = 25.8, C₆₆ = 66.6.", "A polycrystal, by Hill's mean: bulk modulus 92.3 GPa, shear modulus 26.9 GPa, Young's modulus 73.6 GPa, Poisson's ratio 0.37. The crystal is so anisotropic that the mean is only a rough guide, since Reuss's and Voigt's bounds put the shear modulus between 21.6 and 32.3 GPa."]}, "run_times": {"this_calculation": ["The learned potential PET-OMat, finite-difference Hessian to precondition DFT's relaxation, 5 runs (6 atoms): 8 to 9 s each on 4 vCPUs (AMD EPYC), summing to 44 s.", "VASP, vdW-DF3-opt2 relaxation in a fixed cell for the elastic constants, 5 runs (6 atoms, 216 k-points, spin-polarised, 3 steps): 1.9 to 5.0 min each on 16 vCPUs, summing to 15 min.", "Together these used 4.0 vCPU-hours."]}}